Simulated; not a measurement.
{"formula": "OsSb2", "space_group": "Pnnm", "property": "the gap and the moments in a hybrid functional", "method": {"name": "a hybrid functional, starting from the crystal as relaxed in r²SCAN", "program": "dft", "settings": {"hybrid": "PBE0"}, "run_in": "PBE0", "as_run": ["The DFT code calculated the crystal as relaxed in r²SCAN, with no atom moved, in PBE0, which has 25% exact exchange at every range, with the rest of exchange and correlation from PBE."], "in_general": "Bands and any moments are made self-consistent in the hybrid from the ground state's magnetic order, with atoms held and without spin–orbit coupling. The less a crystal screens, the more exact exchange it needs. In our tests against 125 nonmagnetic solids' measured gaps, HSE06 was mostly nearer where PBE0 gave under 5 eV, which averaged 0.5 too wide. PBE0 was nearer above. Beyond 6.5 eV both fell short. The DFT code gives the levels and the moments, and our own scripts find the band edges among them."}, "notes": ["The DFT code calculated the crystal as relaxed in r²SCAN, with no atom moved, in PBE0, which has 25% exact exchange at every range, with the rest of exchange and correlation from PBE."], "structure": {"cell": {"a": 5.967, "b": 6.723, "c": 3.243}, "sites": [["Os", "2a", 0, 0, 0], ["Sb", "4g", 0.1819, 0.3589, 0]], "relaxed_in": "r²SCAN", "starting_structure": "a measured one from the Crystallography Open Database"}, "values": {"band_gap_by_PBE0_in_eV": 1.46}, "notes_on_the_results": {"notes": ["Band gap (PBE0): 1.46 eV, indirect, from the zone-boundary point k = (0.5, 0.5, 0.5) to a point near k = (0, 0, 0.25). The least direct gap is 2.07 eV, at a point near k = (0, 0.23, 0.25). r²SCAN's own gap is 0.50 eV, and its least direct gap is 0.95 eV. Here k is in the reciprocal axes of the conventional cell."]}, "run_times": {"this_calculation": ["PBE0 single point (6 atoms, 108 k-points): 13 s on 16 vCPUs (AMD EPYC).", "PBE0 single point with band energies (6 atoms, 108 k-points, bands at 10 k-points): 44 s on 16 vCPUs (Intel Xeon).", "Together these used 15 vCPU-minutes."]}}